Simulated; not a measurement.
{"title": "A matched pair for the selective deposition of HfO₂: HfCl₄, with hexyne as the inhibitor, on TaN(100) and on SiO₂", "precursor": "HfCl₄ [hafnium tetrachloride]", "inhibitor": "hexyne [3-hexyne]", "co-reactant": "H₂O [water]", "series": ["Selective deposition: HfCl₄ [hafnium tetrachloride], after hexyne [3-hexyne], on two surfaces. The first is each member in turn, and the second is amorphous SiO₂ with 4.1 OH per nm²", "Selective deposition: HfCl₄ [hafnium tetrachloride], after each inhibitor, on two surfaces. The first is bare cubic TaN(100), distorted, and the second is amorphous SiO₂ with 4.1 OH per nm²"], "method": "Plane-wave PAW DFT, on periodic slabs. Learned potentials quenched any glass and proposed the poses and paths, and r²SCAN+rVV10 refined the lowest, so it gives the structures, bond lengths and charges. The other functionals' energies are single points on those structures, with hybrids only where the slab has a gap. A lower pose or path may exist, and only a few sorts of first reaction were searched. On a layer those were up to three sorts at what is left of the surface, and one attack on the inhibitor.", "known_errors": "Such calculations failed our test of whether they predict a measured selectivity. A kinetic rule, which we fixed beforehand, turned their energies into a call of growth on one surface, on the other, or with no selectivity. It was right for 22 of 50 published cases (44%), where always saying “no selectivity” is right for 25. Of the 25 selective cases it got 6 and had 3 backwards, and it called 9 of the other 25 selective. Where all the functionals agreed it was right for 19 of 38. On 24 further cases it got 11, as does that same guess. This tests the slabs, the energies and that rule together, and says nothing of any one energy's accuracy. The simpler comparisons of rates that are given here weren't tested themselves, and neither they nor the methods' agreement should be read as a forecast of whether or where a film grows. Each surface is one small, ideal patch, which is taken to stay as it is. A rate is that of the most reactive site that was found, however scarce, so a face with few such sites can seem as reactive as one with many. Steps, grain boundaries, dirt, later reactions, the precursor's decomposition in the gas and the growth of nuclei are left out, so a ratio of first steps' rates isn't a film's selectivity. This method's transition states missed our check against measurements: r²SCAN+rVV10 put 18 of 19, mostly of small molecules on silicon and metals, lower against the gas than experiments do, and was off by 0.38 eV on average (76% of their mean size, or 3.7 decades in a rate at 250 °C), and rev-vdW-DF2 by 0.30 eV (59%). A second check judged r²SCAN+rVV10's mean errors by pass marks that we fixed beforehand. Its measurements are mostly of small molecules, and its desorptions mostly of weakly bound ones, near 200 K. The 55 free-energy barriers to desorption from metals were 22% off, mostly too high, which passes, but is no better than guessing one value for all (rev-vdW-DF2 was 30% off, mostly too low, and misses). Without Au and Ag r²SCAN+rVV10's error is 32%, which would miss. The 31 on bare oxides and graphite were 18% off, which passes (rev-vdW-DF2 was 29% off, and misses). The 20 prefactors of desorption were 1.5 decades off, mostly too high, which only just passes, but is no better than guessing one value for all. The 16 free-energy barriers to a first reaction on metals were 26% off, mostly too low, which misses (rev-vdW-DF2 was 26% off, mostly too low, and misses). The 14 free-energy barriers to a layer's decomposition on metals were 51% off, mostly too high, which misses, and is no better than guessing one value for all (rev-vdW-DF2 was 50% off, and misses). The worst was four times too high, in a perfect layer that left its fragments no free site, and 3 more layers gave no value. The 10 chances that a precursor reacts at a collision were 4.2 decades off, too high in 8, which misses, and is no better than guessing one value for all (rev-vdW-DF2 was 4.0 decades off, too high in 8, and misses). About half of those references are our estimates from the dose that saturates a face, whereas the calculation is for its best site. The 12 chances that H₂ or CH₄ reacts at a collision with a metal were 1.6 decades off, too high in 12, which passes (rev-vdW-DF2 was 1.0 decades off, too high in 10, and passes). The 43 full layers' densities were 27% off, which misses. On metals the outcome was right for 42 of 43 molecules that react on heating, and 18 of 27 that leave whole, which misses. Another 5 of its slowest cases hadn't ended. No rate was checked for a precursor of Mo, Ru or Hf, on a native oxide, or for any precursor on a layer. The TaN(100) slab isn't in its lowest form. The values here count from the slab as it was prepared, unless they say otherwise. We didn't test whether a state has taken a lower form. Our TaN(100) has only three planes, which may be too few. The SiO₂ slab isn't in its lowest form. The values here count from the slab as it was prepared, unless they say otherwise.", "definitions": "Energies are electronic ones, in eV, with no zero-point term. A binding energy, a top and a reaction energy count from the surface and the molecule apart, and are negative where they lie lower. A reaction's top is its highest saddle, or what stands in for one, and its products may lie higher still. Its barrier is that top above the whole molecule's bound state, as it's given. No barrier was searched between that state and the gas or a path's start, so the desorption barrier is taken as the binding's size. A reaction's values are those of the site where its path was followed, and its product may lie lower at another. A table of the fastest reaction's rates takes each method's own fastest at each temperature. But on a layer each reaction's way in from the gas was followed too, and gives the top where it's the harder step. A layer's loss counts from the intact layer, with any co-reactant apart. It's that of one of the better-held molecules, so a weaker one may go sooner, and the last ones later. A method that has no value for it is given r²SCAN+rVV10's in the fates. Those and the uptakes are a freshly dosed layer's, before any co-reactant. A star marks what is bound to the surface, and ·H a molecule or ligand that has taken up a hydrogen.", "rates": {"about": "Rates are by transition-state theory, from each named method's energies on r²SCAN+rVV10's structures, with a value for each temperature. The spread is the range of the methods' logarithms. rev-vdW-DF2 and optB88-vdW are close kin, so their agreement shows little. Gases are ideal, with their translation, rigid rotation, symmetry number and spin. Calculated vibrations are r²SCAN+rVV10's harmonic ones, of the whole molecule and of the surface's light atoms that it engages. A small imaginary one counts as real, and any under 50 cm⁻¹ is raised to that. Vibrations from the clean face are r²SCAN+rVV10's harmonic ones for the same sort of state without the inhibitor, so they leave out any entropy that crowding takes. Estimated vibrations come from a rule of ours, which turns a gas's rigid motions into soft vibrations and is fitted to calculated ones, so their prefactors are only typical ones. On 919 calculated states, most of them outside that fit, it misses the free energy's thermal part by 12% on average (about 13-fold in a rate at 280 °C), and by far more with bulky ligands, so it's shifted to match a like calculated state where there is one. Every site is taken to cover 0.2 nm², to match the calculated one, to ignore its neighbours and to trap each molecule that strikes it while it's empty. Desorption follows from that by detailed balance. “At once” marks a constant over kT/h, about 10¹³ s⁻¹, where this theory fails and no spread is given. A reaction's rate is how fast an unreacted site is converted for good, if that were its only reaction. A product can fall back until its by-product leaves, or until a further step uses it up, which is assumed to take a second. Only the time that a site spends unreacted is counted, so a rate can exceed that step's. A layer's group that leaves as a molecule counts as lost only once it's in the gas. An H atom that splits off an arriving molecule on a metal is assumed not to return. The rate includes the wait for a molecule, so it can't exceed the collisions, and methods that all reach that limit may still differ on the barrier. Tunnelling, other conformers and a weakly bound molecule's free gliding are left out, so the spread isn't the whole error. These are single steps on an ideal face, and not rates of growth.", "celsius": [150, 250, 350], "pressures_Pa": {"precursor": 10, "inhibitor": 100, "co-reactant": 100}}, "surfaces": {"TaN(100)": {"is": "bare cubic TaN(100), distorted", "note": "Real cubic TaN has vacancies. This perfect, thin slab distorts, which lifts one top N in four and lowers the energy by about 0.17 eV for each top Ta. That pattern is this cell's, not a measured one, and an adsorbate can change it.", "work_function_eV": {"r²SCAN+rVV10": 3.34}}, "SiO₂": {"is": "amorphous SiO₂ with 4.1 OH per nm²", "note": "This is one patch of 1.5 nm² of one glass, whose sites differ from each other and from other patches'. It has strained small rings, and hollows about 5 Å deep.", "slab's_band_edges_from_the_vacuum_eV": {"r²SCAN+rVV10": {"highest_filled": -8.15, "lowest_empty": -1.93}, "HSE06-D3(BJ)": {"highest_filled": -9.09, "lowest_empty": -1.75}}}}, "precursor_on_the_clean_surfaces": {"TaN(100)": {"cell": "1.54 nm², 96 atoms before the gas, 3×3 k-points and 510 eV", "whole_molecule": {"shortest_distances_Å": {"its Hf to the face's N": 2.07, "its Cl to the face's Ta": 2.53}, "its_most_stretched_bond": "Hf–Cl, by 9%", "bader_charge_of_the_bound_molecule_e": -0.74, "binding_energy_eV": {"r²SCAN+rVV10": -4.22, "rev-vdW-DF2": -3.62, "optB88-vdW": -3.67, "spread": "0.60 eV (14%)"}, "vibrations": "calculated", "desorption": {"log10_prefactor_per_second_at_250_C": 18.7, "log10_rate_constant_per_second": {"r²SCAN+rVV10": [-30.2, -20.8, -14.5], "rev-vdW-DF2": [-23.0, -15.0, -9.6], "optB88-vdW": [-23.7, -15.5, -10.1], "spread": [7.2, 5.8, 4.9]}}}, "fastest_reaction_by_r²SCAN+rVV10_at_250_C": {"equation": "HfCl₄ → HfCl₃* + Cl*", "doubts": ["Some of these results are doubtful; see the notes after them."], "sort": "scission of its Hf–Cl bond", "lengths_at_its_top_Å": {"Hf–Cl, parting": 3.65}, "bader_charge_of_the_gas's_atoms_at_its_end_e": -0.91, "reaction_energy_eV": {"r²SCAN+rVV10": -3.59, "rev-vdW-DF2": -2.85, "optB88-vdW": -3.05, "spread": "0.74 eV (21%)"}, "vibrations": "calculated", "log10_prefactor_per_second_at_250_C": 13.0, "notes_on_the_results": {"doubts": ["An approximate top stands in for its transition state, so its rate is rough. By r²SCAN+rVV10 at 250 °C its product mostly falls back, so its rate rests on the assumed further step, and would be higher if that is quicker.", "Its saddle is DFT's version of a proposed path's top, and wasn't joined to the reactants and the product, so a higher one may lie on the way.", "Its reaction energy is that of a lower form of the product, to which no way was calculated."]}}}, "SiO₂": {"cell": "1.45 nm², 101 atoms before the gas, 1×1 k-points and 540 eV", "whole_molecule": {"shortest_distances_Å": {"its Hf to the face's O": 2.32, "its Cl to the face's H": 2.36}, "its_most_stretched_bond": "Hf–Cl, by 6%", "bader_charge_of_the_bound_molecule_e": -0.04, "binding_energy_eV": {"r²SCAN+rVV10": -1.32, "rev-vdW-DF2": -1.03, "optB88-vdW": -1.28, "HSE06-D3(BJ)": -1.36, "ωB97M-V": -1.44, "spread": "0.41 eV (31%)"}, "vibrations": "calculated", "desorption": {"log10_prefactor_per_second_at_250_C": 17.4, "log10_rate_constant_per_second": {"r²SCAN+rVV10": [3.0, 5.7, 7.6], "rev-vdW-DF2": [6.4, 8.5, 9.9], "optB88-vdW": [3.5, 6.2, 8.0], "HSE06-D3(BJ)": [2.5, 5.4, 7.3], "ωB97M-V": [1.6, 4.6, 6.7], "spread": [4.8, 3.9, 3.2]}}}, "fastest_reaction_by_r²SCAN+rVV10_at_250_C": {"equation": "O–H* + HfCl₄ → O–HfCl₃* + HCl", "sort": "exchange of its Cl with the face's O–H", "lengths_at_its_top_Å": {"O–H, parting": 1.39, "H–Cl, forming": 1.43, "Hf–O, forming": 2.1}, "reaction_energy_with_the_by_product_in_the_gas_eV": {"r²SCAN+rVV10": -0.56, "rev-vdW-DF2": -0.43, "optB88-vdW": -0.59, "HSE06-D3(BJ)": -0.66, "ωB97M-V": -0.67, "spread": "0.24 eV (43%)"}, "desorption_barrier_of_the_by_product_eV": {"r²SCAN+rVV10": 0.5, "rev-vdW-DF2": 0.4, "optB88-vdW": 0.49, "HSE06-D3(BJ)": 0.43, "ωB97M-V": 0.49, "spread": "0.10 eV (20%)"}, "vibrations": "calculated", "log10_prefactor_per_second_at_250_C": 12.5}}}, "inhibitor_on_the_clean_surfaces": {"TaN(100)": {"cell": "1.54 nm², 96 atoms before the gas, 3×3 k-points and 510 eV", "doubts": ["Some of these results are doubtful; see the notes after them."], "whole_molecule": {"shortest_distances_Å": {"its C to the face's Ta": 2.06}, "its_most_stretched_bond": "C–C, by 10%", "bader_charge_of_the_bound_molecule_e": -0.75, "binding_energy_eV": {"r²SCAN+rVV10": -2.47, "rev-vdW-DF2": -2.07, "optB88-vdW": -2.24, "spread": "0.40 eV (16%)"}, "vibrations": "calculated", "desorption": {"log10_prefactor_per_second_at_250_C": 18.2, "log10_rate_constant_per_second": {"r²SCAN+rVV10": [-10.6, -5.0, -1.3], "rev-vdW-DF2": [-5.8, -1.2, 1.9], "optB88-vdW": [-7.8, -2.8, 0.6], "spread": [4.8, 3.8, 3.2]}}}, "fastest_reaction_by_r²SCAN+rVV10_at_250_C": {"equation": "hexyne → C₆H₉* + H*, by C–H scission, on the face's metal atoms", "sort": "scission of one of its C–H bonds on the face's metal atoms", "lengths_at_its_top_Å": {"C–H, parting": 1.52}, "bader_charge_of_the_gas's_atoms_at_its_end_e": -1.6, "reaction_energy_eV": {"r²SCAN+rVV10": -3.01, "rev-vdW-DF2": -2.48, "optB88-vdW": -2.68, "spread": "0.53 eV (18%)"}, "vibrations": "calculated", "log10_prefactor_per_second_at_250_C": 11.9}, "other_reactions": [{"equation": "hexyne → C₆H₁₀*, with new covalent bonds", "doubts": ["Some of these results are doubtful; see the notes after them."], "r²SCAN+rVV10": {"reaction_energy_eV": -2.34}, "notes_on_the_results": {"doubts": ["At 250 °C its product mostly falls back.", "Its reaction energy is that of a lower form of the product, to which no way was calculated."]}}, {"equation": "hexyne → C₆H₉* + H*, by C–H scission, with the H going to the face's N", "r²SCAN+rVV10": {"reaction_energy_eV": -2.27}, "notes_on_the_results": {"doubts": ["At 250 °C its product mostly falls back."]}}], "notes_on_the_results": {"doubts": ["The single point of the bound molecule has a force of 0.14 eV/Å, where the run that made its structure had 0.03. That run had no spin, and the single point has moments."]}}}, "inhibitor_layers": {"TaN(100)": {"form": "a layer of C₆H₉ from hexyne, held by C–Ta bonds (hexyne → C₆H₉* + ½ H₂)", "doubts": ["Some of these results are doubtful; see the notes after them."], "molecules_in_the_cell": 5, "molecules_per_nm2": 3.2, "height_Å": 4.8, "bonds_to_the_face": {"C–Ta": {"for_each_molecule": 3.0, "mean_Å": 2.12}}, "share_of_the_face_hidden_from_above": 0.98, "widest_opening_from_above_Å": 0.7, "widest_opening_with_one_missing_Å": 4.1, "energy_of_adding_the_first_eV": {"r²SCAN+rVV10": -2.4, "rev-vdW-DF2": -2.0, "optB88-vdW": -2.19, "spread": "0.40 eV (17%)"}, "loss_by_H₂O": {"equation": "C₆H₉* + H₂O → hexyne + OH* (one of its paths)", "doubts": ["Some of these results are doubtful; see the notes after them."], "note": "In r²SCAN+rVV10 its top is crossed far faster than this, and the rate is set by the escape of what leaves.", "reaction_energy_with_the_by_product_adsorbed_eV": {"r²SCAN+rVV10": -1.76, "rev-vdW-DF2": -1.6, "optB88-vdW": -1.7, "spread": "0.16 eV (9%)"}, "reaction_energy_with_the_by_product_in_the_gas_eV": {"r²SCAN+rVV10": 0.16, "rev-vdW-DF2": -0.01, "optB88-vdW": 0.13, "spread": "0.17 eV (106%)"}, "vibrations": "calculated", "log10_rate_per_molecule_per_second": {"r²SCAN+rVV10": [-2.7, 1.5, 4.3], "rev-vdW-DF2": [1.3, 4.7, 5.0], "optB88-vdW": [-1.5, 2.5, 4.8], "spread": [4.0, 3.2, 0.7]}, "notes_on_the_results": {"doubts": ["The layer is crowded, in that its weakest molecule gains 0.7 eV less than a lone one in r²SCAN+rVV10. Any one molecule's loss can relieve that, so a fast loss may only thin the layer.", "This is of H₂O's binding. The single point of the bound molecule has a force of 0.26 eV/Å, where the run that made its structure had 0.03. That run had no spin, and the single point has moments."]}}, "notes_on_the_results": {"doubts": ["The program warned of the clean slab (uncompensated moments).", "The single point of the cell with 3 molecules lies 0.06 eV below its relaxation's last energy, so the two are in unlike electronic states.", "The program warned of the cell with 5 molecules (changed order)."]}}, "SiO₂": {"form": "a layer of C₆H₁₁ from hexyne, held by C–O bonds, in place of some of the face's H (hexyne + H* → C₆H₁₁*)", "doubts": ["Some of these results are doubtful; see the notes after them."], "molecules_in_the_cell": 5, "molecules_per_nm2": 3.4, "height_Å": 4.4, "bonds_to_the_face": {"C–O": {"for_each_molecule": 1.0, "mean_Å": 1.39}}, "share_of_the_face_hidden_from_above": 0.94, "widest_opening_from_above_Å": 1.2, "widest_opening_with_one_missing_Å": 4.1, "face's_protons_left_in_the_cell": {"O–H": 1}, "energy_of_adding_the_first_eV": {"r²SCAN+rVV10": -1.68, "rev-vdW-DF2": -1.61, "optB88-vdW": -1.79, "HSE06-D3(BJ)": -1.78, "ωB97M-V": -1.64, "spread": "0.18 eV (11%)"}, "notes_on_the_results": {"doubts": ["By r²SCAN+rVV10 this form wouldn't be taken up in 100 s at 100 Pa and then stay for a second, between 100 and 300 °C, so the layer may not form.", "The layer with a hole lies 0.3 eV above the best packing of as many molecules, and one of its face's atoms is 1.6 Å from its place on the clean face. So the hole may be more reactive than a site that was never filled."]}}}, "precursor_on_a_full_layer": {"TaN(100)": {"cell": "1.54 nm², with 171 atoms in the slab and its layer, 3×3 k-points and a cutoff of 510 eV", "not_searched": ["No attack on the inhibitor was searched, since none of the usual sorts suits it and this precursor."], "whole_molecule": {"shortest_distances_Å": {"its Hf to an inhibitor's H": 2.95}, "height_of_its_Hf_above_the_undisturbed_layer's_highest_heavy_atom_Å": 2.1, "bader_charge_of_the_bound_molecule_e": 0.0, "binding_energy_eV": {"r²SCAN+rVV10": -0.5, "rev-vdW-DF2": -0.42, "optB88-vdW": -0.6, "spread": "0.18 eV (36%)"}, "vibrations": "estimated", "desorption": {"log10_prefactor_per_second_at_250_C": 16.5, "log10_rate_constant_per_second": {"r²SCAN+rVV10": [11.8, 12.7, "at once"], "rev-vdW-DF2": [12.8, "at once", "at once"], "optB88-vdW": [10.6, 11.8, 12.5], "spread": [2.2, null, null]}}}}, "SiO₂": "It wasn't calculated, since this layer isn't shown to stay at any of these temperatures, by any of the methods."}, "precursor_on_a_layer_with_one_molecule_missing": {"TaN(100)": {"cell": "1.54 nm², with 156 atoms in the slab and its layer, 3×3 k-points and a cutoff of 510 eV", "doubts": ["Some of these results are doubtful; see the notes after them."], "not_searched": ["No attack on the inhibitor was searched, since none of the usual sorts suits it and this precursor.", "The products of scission of its Hf–Cl bond didn't keep their bonds as DFT relaxed them."], "whole_molecule": {"shortest_distances_Å": {"its Hf to an inhibitor's C": 2.16, "its Cl to the face's Ta": 2.56}, "height_of_its_Hf_above_the_undisturbed_layer's_highest_heavy_atom_Å": -0.2, "bader_charge_of_the_bound_molecule_e": -0.33, "binding_energy_eV": {"r²SCAN+rVV10": -1.23, "rev-vdW-DF2": -0.96, "optB88-vdW": -1.15, "spread": "0.27 eV (22%)"}, "vibrations": "estimated", "desorption": {"log10_prefactor_per_second_at_250_C": 18.8, "log10_rate_constant_per_second": {"r²SCAN+rVV10": [5.0, 7.6, 9.4], "rev-vdW-DF2": [8.2, 10.3, 11.6], "optB88-vdW": [5.9, 8.4, 10.0], "spread": [3.2, 2.7, 2.2]}}}, "notes_on_the_results": {"doubts": ["The whole precursor binds more strongly once it has entered between the inhibitors, which is listed as a reaction.", "Other bonds changed too, or an inhibitor was pushed up, and the energies include that."]}}, "SiO₂": "It wasn't calculated, since this layer isn't shown to stay at any of these temperatures, by any of the methods."}, "comparison": {"about": "These are calculated steps on ideal slabs, and no forecast of whether or where a film grows, even where the methods agree. A rule that we built on such steps called 22 of 50 published cases of selective deposition rightly (44%), where always saying “no selectivity” gets 25. What follows comes from the same states as the rates above. The precursor's uptake is how often an empty site gains it for at least a second. Where the bound molecule stays that long, every collision is assumed to count, less any that a calculated saddle before that state turns back. Otherwise it's the collisions times the chance of its likeliest reaction that leaves its central atom there. It has a range where a product can fall back or carry that atom off, or where the whole molecule, if it ignored its neighbours, would fill most sites but leaves within a second, as the further step that uses that state up takes a second or no time. Where r²SCAN+rVV10 has a by-product leave within that second, its calculated exit is the further step, and gives no range. By our own criterion the inhibitor stays where a lone molecule takes the layer's form within 100 s at 100 Pa, and then can't return to the gas within a second. A form that loses an H to a metal, or an acidic one to a bare metallic nitride's N or a metal's adsorbed O (whose hop to the metal is assumed), stays instead unless it's over 0.2 eV uphill in free energy, with that H adsorbed or gone as H₂ at 0.1 Pa, and always where we lack the H's energy. The layer is then taken to be complete, unless heat removes one of its molecules, or takes one over the top of a scission on a metal (other than a β hydrogen's), within a second, which may only thin it, and the precursor then has no rate. Nor has it where a form that wouldn't last crosses such a top, or loses one of two fragments other than H, sooner than it returns to the gas. Otherwise, where no form stays the surface is taken to be clean, though a few molecules may still break there, and where only another form does, whose layer wasn't calculated, the precursor has no rate. A layer is full by our own cut-off on what a further molecule gains, and a missing molecule's site is as it was before the inhibitor came. Further bonds, cross-links and reactions of a molecule's leftover ligands are left out, and only a few sorts of loss were searched. A form that has given off a by-product is assumed not to return, though on a hydroxylated oxide it might, by taking a neighbouring OH's proton.", "the_inhibitor's_fate": {"TaN(100)": {"note": "These leave out its decomposition, which has no calculated rate.", "r²SCAN+rVV10": ["stays unless it decomposes", "stays unless it decomposes", "stays unless it decomposes"], "rev-vdW-DF2": ["stays unless it decomposes", "stays unless it decomposes", "stays unless it decomposes"], "optB88-vdW": ["stays unless it decomposes", "stays unless it decomposes", "stays unless it decomposes"]}, "SiO₂": {"r²SCAN+rVV10": ["reacts too slowly to stay", "reacts too slowly to stay", "reacts too slowly to stay"], "rev-vdW-DF2": ["reacts too slowly to stay", "reacts too slowly to stay", "reacts too slowly to stay"], "optB88-vdW": ["reacts too slowly to stay", "reacts too slowly to stay", "reacts too slowly to stay"], "HSE06-D3(BJ)": ["reacts too slowly to stay", "reacts too slowly to stay", "reacts too slowly to stay"], "ωB97M-V": ["reacts too slowly to stay", "reacts too slowly to stay", "reacts too slowly to stay"]}}, "log10_of_the_precursor's_uptake_on_TaN(100)_over_that_on_SiO₂": {"without the inhibitor": {"r²SCAN+rVV10": [0.0, 0.0, 0.0], "rev-vdW-DF2": [0.1, 0.4, 1.0], "optB88-vdW": [0.0, 0.0, 0.1], "spread": [0.1, 0.4, 1.0]}}, "at_250_C": {"the inhibitor": "By r²SCAN+rVV10, on TaN(100) the inhibitor stays unless it decomposes, and on SiO₂ it reacts too slowly to stay. On TaN(100) H₂O removes a better-held molecule of the layer in very roughly 10^-2 s (C₆H₉* + H₂O → hexyne + OH* (one of its paths), +0.2 eV), which may only thin it, as it's crowded. What that leaves can differ from the calculated gap. On TaN(100) no rate is given for the layer's loss by heat.", "without the inhibitor": "By r²SCAN+rVV10, on TaN(100) the precursor binds by 4.2 eV and stays, and is assumed to be taken up at every collision, which is an upper limit, as any barrier on its way in is left out. On SiO₂ the precursor is taken up by reacting (O–H* + HfCl₄ → O–HfCl₃* + HCl), at about 10^4 s⁻¹. Its calculated uptake is within tenfold on the two by all 3 methods. It's over 1 s⁻¹ on both by all 3 methods."}}, "run_times": {"about": "Measured hours of all the calculations that this pair draws on, most of which other records share. A card is a GPU.", "programs": ["dft", "dft", "PET-MAD-S 1.6.0", "dft-python", "simple-dftd3 1.7"], "r²SCAN+rVV10": {"core_hours": 4975.24}, "rev-vdW-DF2": {"core_hours": 248.76}, "optB88-vdW": {"core_hours": 265.38}, "HSE06-D3(BJ)": {"core_hours": 0.28, "card_hours": 0.11}, "ωB97M-V": {"core_hours": 0.9, "card_hours": 0.21}, "searches, and other runs": {"core_hours": 929.7, "card_hours": 0.18}}}